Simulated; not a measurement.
{"material": "P4₂/mnm MgF₂(100) on Im-3m W(110)", "what": "A dielectric film's permittivity, and the inverse capacitance of its ideal interface, calculated in r²SCAN+rVV10", "check_against_measurements": "The interface capacitance from this method failed its check against measurements, so it is only an ideal, abrupt interface's and shouldn't be taken for a real device's. On six measured capacitors it did worse than guessing, being about 60 m²/F too low for two of amorphous Al₂O₃, for which sapphire stood in, and from 7 too low to 9 too high for the others. The permittivities were far better than guessing, but also missed the bars that were set beforehand: the static one through a few crystals with soft modes, and the electronic one narrowly.", "cell": {"method": "Both lattices are from r²SCAN+rVV10 in VASP, and the electrode is strained to fit the film. This is the pair's smallest fit, whose faces needn't be those that would grow. The learned potential PET-MAD, with D3's dispersion, relaxed 32 placings and chose the endings and how the two lie. r²SCAN+rVV10 in our DFT code then relaxed the stack to 0.01 eV/Å, within any symmetry that it nearly had, and with the electrode's last 3 Å held where that potential left it. The DFT runs have no spin. It wasn't searched for unstable modes, and nothing tests whether the two would react.", "film": {"bulk_lattice_lengths_A": [4.586, 4.586, 3.027], "atoms": 30, "thickness_between_outer_atoms_A": 22.5, "plane_at_the_interface_before_relaxing": "1 F"}, "electrode": {"bulk_lattice_lengths_A": [3.159, 3.159, 3.159], "atoms": 10, "thickness_between_outer_atoms_A": 9.0, "plane_at_the_interface_before_relaxing": "2 W", "strain_in_the_plane": "+2.7% and −4.2%"}, "shortest_distance_across": "2.21 Å, from the electrode's W to the film's F"}, "definitions": "The permittivity is along the film's normal. For a film of thickness t, 1/C per area is t/(ε ε₀) plus this one interface's inverse capacitance, and a capacitor's other interface adds its own. t counts from where the film would begin if all its atoms had the density of its middle, and each Å by which that plane is moved into the film adds 11.29/ε m²/F. A negative value only means that the film acts thinner than t. The added oxide thickness is the same quantity in Å of SiO₂. The electrode's imperfect screening is included. A small part of that, the Fermi level's rise within its bands, was worked out from its levels outside the program. Here t counts from 1.74 Å above the electrode's highest atom. Our DFT code's own output counts t from the input's dielectric_boundary, midway between the two sides, and lacks that small part, so it prints another value.", "with_relaxed_ions": {"method": "r²SCAN+rVV10, on 9×6 k-points with 0.15 eV of Gaussian smearing. A charged sheet over the film draws in 3×10¹² electrons per cm², and the values come from a straight line through the potential's change in the film. The ions relax in its field, at 0 K, with the film free along its normal and in shear but clamped in its plane. Constant forces cancel those that the first relaxation left.", "program": "Our DFT code (PAW, 500 eV)", "known_error": "The permittivity was a median of 4% from measurements at room temperature, on 39 crystals, but four of the five measured above 30 came out 18 to 110% too high. The inverse capacitance failed its check, and in trials on about 40 stacks a thicker film, a tighter relaxation or an electrode's finer k-mesh moved it by up to 0.8 m²/F, but for one that then fell into another structure.", "errors_from_the_lines_bend_and_any_leak_alone": {"permittivity": 0.04, "inverse_capacitance_m2_per_F": 0.2}, "static_permittivity": 5.37, "inverse_interface_capacitance_m2_per_F": -1.9, "added_oxide_thickness_A": -0.7}, "with_frozen_ions": {"method": "r²SCAN+rVV10, on 9×6 k-points with 0.15 eV of Gaussian smearing. A charged sheet over the film draws in 3×10¹² electrons per cm², and the values come from a straight line through the potential's change in the film. The ions are frozen.", "program": "Our DFT code (PAW, 500 eV)", "known_error": "The permittivity was 5% too high on average, against 36 measured crystals. This inverse capacitance wasn't compared with measurements. A k-mesh twice as fine moved it by up to 0.3 m²/F on ten electrodes. VASP repeated it within 0.5 on five of the six stacks that had a value in both codes.", "errors_from_the_lines_bend_and_any_leak_alone": {"permittivity": 0.0004, "inverse_capacitance_m2_per_F": 0.02}, "electronic_permittivity": 1.96, "inverse_interface_capacitance_m2_per_F": 0.7, "added_oxide_thickness_A": 0.2}, "bulk_crystal": {"method": "The dielectric response of the film's bulk crystal in r²SCAN+rVV10, along the film's normal, at 0 K and in a fixed cell", "program": "our DFT code", "known_error": "Against measurements, the electronic value was 5% too high on average (41 crystals). The static one was a median of 5% off (43), but up to 60% too high where a mode is soft, and over three times too high in rutile.", "pressure_at_this_lattice_GPa": 1.2, "static_permittivity": 5.29, "electronic_permittivity": 1.96}, "structure": {"about": "As relaxed above. The first 30 atoms are the film's.", "cell_in_the_plane_A": [[3.027, 0.0], [0.0, 4.586]], "symbols": "F Mg F F Mg F F Mg F F Mg F F Mg F F Mg F F Mg F F Mg F F Mg F F Mg F W W W W W W W W W W", "positions_A": "3.03 1.62 39.64; 1.52 2.25 38.69; 3.03 3.33 37.86; 1.52 0.98 37.22; 3.03 0.01 36.36; 1.52 3.66 35.49; 0.00 1.37 34.93; 1.52 2.30 34.05; 0.00 3.23 33.16; 1.52 0.94 32.63; 0.00 0.01 31.74; 1.52 3.67 30.84; 0.00 1.38 30.32; 1.52 2.30 29.42; 0.00 3.23 28.53; 1.52 0.93 28.00; 0.00 0.01 27.11; 1.52 3.67 26.22; 0.00 1.38 25.69; 1.52 2.31 24.80; 0.00 3.24 23.92; 1.52 0.95 23.36; 0.00 0.01 22.48; 1.52 3.64 21.62; 3.03 1.34 21.02; 1.52 2.31 20.17; 3.03 3.30 19.36; 1.52 1.01 18.65; 3.03 4.58 17.85; 1.52 3.53 17.16; 0.00 1.53 6.00; 1.52 1.53 8.18; 0.00 1.53 10.43; 1.52 1.53 12.69; 0.00 1.50 14.82; 1.52 3.82 6.00; 0.00 3.82 8.18; 1.52 3.82 10.44; 0.00 3.82 12.69; 1.52 3.82 14.97"}, "run_times": ["structure search with the learned potential PET-MAD and D3 (40 atoms): 58 s on 16 vCPUs (Intel Xeon).", "r²SCAN+rVV10 relaxation of the stack in our DFT code (40 atoms): 93 s on 16 vCPUs (AMD EPYC).", "r²SCAN+rVV10 gating of the stack with frozen ions in our DFT code (40 atoms): 96 s on 16 vCPUs (AMD EPYC).", "r²SCAN+rVV10 gating of the stack with relaxed ions in our DFT code (40 atoms): 425 s on 16 vCPUs (AMD EPYC).", "r²SCAN+rVV10 dielectric response of the bulk crystal in our DFT code (6 atoms): 23 s on 16 vCPUs (AMD EPYC)."]}